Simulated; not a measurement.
{"series": "La on Sc's site in different crystals", "what_changes": "the host, in order of its band gap", "about": "These values are gathered from the members' own records, and the series may have further members that aren't given here. A pair of members is compared in the methods that have both. The methods disagree on it if two put it in opposite orders, each by more than any stated margin, and it's otherwise too close to tell if one is within that margin. Signs are counted likewise. A percentage is null where the mean size is within the margin. Agreement between methods doesn't show that they're right.", "quantities": [{"quantity": "the donor level, at which it stops being positive, in eV below the conduction-band bottom", "methods_and_checks": ["Each member is one guest atom in a supercell at one k-point, corrected for the cell's size, and usually by a larger cell in r²SCAN, which in narrow gaps has four. With VASP its structures were searched for in PBEsol and relaxed in r²SCAN, with rVV10 where that is named. The hybrids HSE06 and DD-RSH-CAM, in our DFT code, start mainly from those and from each other's, and r²SCAN's levels are set against HSE06's band edges, so the three aren't independent. Spin–orbit coupling is left out. Where an element has several sites, members may be on different ones. A value that isn't settled is left out, and the members' own records have further doubts. On 104 measured levels r²SCAN was 14% of the gap off on average, which passed our mark. It missed on 3d metals on a site and in Ge. On 105 measured levels HSE06 was 13% of the gap off on average, which passed our mark. It missed on 3d metals on a site, on interstitials and in Ge. On 98 measured levels DD-RSH-CAM was 16% of the gap off on average, which passed our mark. It missed on 3d metals on a site, on interstitials, in Ge, on single acceptors, on interstitial hydrogen and on 3d metals. The tests of the method as it's run here weren't blind: the calculation, and our rules for which values count, were refined after results on those cases had been seen, though nothing was fitted to them. In earlier blind tests against measurement, all three passed our mark on hydrogen and missed it on single donors, and r²SCAN passed it on 3d metals and missed it on single acceptors. A level in the gap is never negative, so the tally of signs says nothing here."], "members": [{"member": "Sc2O3 (Ia-3)", "note": "It is (+2/0) in HSE06 and DD-RSH-CAM. It rests on a trapped carrier's orbital in r²SCAN.", "r²SCAN": 5.01, "HSE06": 5.04, "DD-RSH-CAM": 5.74}, {"member": "ScAl7N8 (Cm)", "note": "It rests on a trapped carrier's orbital in r²SCAN.", "r²SCAN": 4.1, "HSE06": 4.39, "DD-RSH-CAM": 4.48}], "agreement": {"margin": 0.05, "all methods": {"on_each_member's_sign": {"agree": 2, "disagree": 0}, "on_each_pair's_order": {"agree": 1, "disagree": 0}}, "HSE06 against r²SCAN": {"on_each_member's_sign": {"agree": 2, "disagree": 0}, "on_each_pair's_order": {"agree": 1, "disagree": 0}, "mean_difference": 0.16, "mean_absolute_difference_as_percent_of_the_mean_size": 3.5, "mean_absolute_difference_in_changes_between_members_as_percent_of_their_mean_size": 28.6}, "DD-RSH-CAM against r²SCAN": {"on_each_member's_sign": {"agree": 2, "disagree": 0}, "on_each_pair's_order": {"agree": 1, "disagree": 0}, "mean_difference": 0.555, "mean_absolute_difference_as_percent_of_the_mean_size": 12.2, "mean_absolute_difference_in_changes_between_members_as_percent_of_their_mean_size": 38.5}}}, {"quantity": "formation energy from the elements at 0 K, with the Fermi level in mid-gap, in eV", "methods_and_checks": ["The guest comes from its element at 0 K, and any atom that it replaces returns to its own, so no compound limits their chemical potentials. The Fermi level is in the middle of HSE06's gap, and each method has its own lowest charge there. The elements have r²SCAN's structures and magnetic orders in each method, but for weak moments and moves worth under 0.05 eV, and any change that r²SCAN found in a larger supercell is added in each. Unless it's noted otherwise, the r²SCAN and rev-vdW-DF2 values are VASP's, shifted by our DFT code's difference from it on single points in r²SCAN. The HSE06 value comes from the same code and supercells as its levels, with no dispersion forces. The rev-vdW-DF2 value comes from single points in VASP on r²SCAN's structures and spins, at each charge within 0.5 eV of the lowest in r²SCAN. HSE06's and rev-vdW-DF2's formation energies haven't been checked against measurements."], "members": [{"member": "Sc2O3 (Ia-3)", "note": "HSE06's value rests on elemental La and Sc, and a hybrid is poorly suited to a metal with partly filled d bands.", "r²SCAN": 1.78, "HSE06": 1.85, "rev-vdW-DF2": 1.67}, {"member": "ScAl7N8 (Cm)", "note": "HSE06's value rests on elemental La and Sc, and a hybrid is poorly suited to a metal with partly filled d bands.", "r²SCAN": 3.54, "HSE06": 3.54, "rev-vdW-DF2": 3.48}], "agreement": {"margin": 0.1, "all methods": {"on_each_member's_sign": {"agree": 2, "disagree": 0}, "on_each_pair's_order": {"agree": 1, "disagree": 0}}, "HSE06 against r²SCAN": {"on_each_member's_sign": {"agree": 2, "disagree": 0}, "on_each_pair's_order": {"agree": 1, "disagree": 0}, "mean_difference": 0.035, "mean_absolute_difference_as_percent_of_the_mean_size": 1.3, "mean_absolute_difference_in_changes_between_members_as_percent_of_their_mean_size": 4.0}, "rev-vdW-DF2 against r²SCAN": {"on_each_member's_sign": {"agree": 2, "disagree": 0}, "on_each_pair's_order": {"agree": 1, "disagree": 0}, "mean_difference": -0.085, "mean_absolute_difference_as_percent_of_the_mean_size": 3.2, "mean_absolute_difference_in_changes_between_members_as_percent_of_their_mean_size": 2.8}}}]}